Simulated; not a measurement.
{"formula": "P2N7H12Br", "space_group": "P-1", "property": "effective masses", "method": {"name": "r²SCAN+rVV10 without spin–orbit coupling or phonons, as the bare bands' conductivity masses, averaged over each edge's carriers at 300 K", "program": "The DFT code and BoltzTraP2 26.3.1", "known_error": "We have no test on crystals of molecules, whose masses depend strongly on the functional, and whose real carriers often hop as small polarons."}, "notes": ["A carrier's mass is the harmonic mean over directions.", "The distance to the next band is the least at one k-point, among the states within 0.1 eV of the edge.", "Values are capped at 50 mₑ. A heavier mass is only rough, and the interpolation's noise can make it far too light.", "The remaining notes are on the crystal's structure and ground state.", "In a crystal of molecules, the gap in r²SCAN+rVV10 was typically 35 to 45% narrower than by G₀W₀ in our tests."], "values": {"electron_mass_mₑ": 0.48, "electron_masses_by_direction_mₑ": {"at 3° from a": 0.46, "at 10° from [1−11]": 0.47, "at 21° from [011]": 0.51}, "electron_density_of_states_mass_mₑ": 0.47, "effective_density_of_conduction_states_at_300_K_per_cm3": 8.1e+18, "conduction_bottom_at": "Γ", "distance_to_the_next_conduction_band_eV": 1.24, "hole_mass_mₑ": 2.8, "hole_masses_by_direction_mₑ": {"at 4° from [110]": 1.3, "at 9° from [1−10]": 3.5, "normal to the ab plane": "over 50"}, "hole_density_of_states_mass_mₑ": 3.9, "effective_density_of_valence_states_at_300_K_per_cm3": 1.9e+20, "valence_top_at": "Γ", "distance_to_the_next_valence_band_eV": 0.05}, "structure": {"cell": {"a": 5.799, "b": 7.336, "c": 10.902, "alpha": 107.21, "beta": 104.43, "gamma": 90.58}, "sites": [["P", "2i", 0.0894, 0.3663, 0.1996], ["P", "2i", 0.2814, 0.6949, 0.4367], ["N", "2i", 0.1487, 0.1439, 0.1638], ["N", "2i", 0.1394, 0.4917, 0.3525], ["N", "2i", 0.1835, 0.8541, 0.3631], ["N", "2i", 0.201, 0.658, 0.8581], ["N", "2i", 0.2619, 0.7193, 0.5871], ["N", "2i", 0.2592, 0.4588, 0.1295], ["N", "2i", 0.428, 0.2628, 0.5402], ["H", "2i", 0.026, 0.0427, 0.1613], ["H", "2i", 0.0066, 0.8448, 0.3159], ["H", "2i", 0.1234, 0.6452, 0.5983], ["H", "2i", 0.2977, 0.5482, 0.8266], ["H", "2i", 0.2826, 0.7477, 0.95], ["H", "2i", 0.2613, 0.9908, 0.4067], ["H", "2i", 0.2596, 0.3863, 0.0342], ["H", "2i", 0.3159, 0.1037, 0.1664], ["H", "2i", 0.3165, 0.8469, 0.6598], ["H", "2i", 0.2839, 0.6032, 0.152], ["H", "2i", 0.3219, 0.3386, 0.4874], ["H", "2i", 0.3782, 0.257, 0.6223], ["Br", "2i", 0.3655, 0.1535, 0.837]], "relaxed_in": "r²SCAN+rVV10", "starting_structure": "a calculated one from the Materials Project"}, "ground_state": {"method": "r²SCAN+rVV10", "program": "dft", "energy_above_hull_meV_per_atom": 9, "magnetic_order": "none"}, "notes_on_the_results": {"notes": ["Holes, whose edge lies at Γ: 1.27 mₑ at 4° from [110], 3.48 at 9° from [1−10] and 77 normal to the ab plane, with a harmonic mean of 2.76. Their density-of-states mass, with all bands and valleys, is 3.91 mₑ. At the edge's own wavevector, the next band lies 0.09 eV lower. Among the states within 0.1 eV of the edge, that vertical distance falls to about 0.05 eV."]}, "run_times": {"this_property": ["r²SCAN+rVV10 single point with band energies, 5 runs (44 atoms, 24 k-points): from 12 s (bands at 71 k-points) to 38 s (bands at 320 k-points) on 16 vCPUs (AMD EPYC), summing to 1.9 min.", "BoltzTraP2, band interpolation and Boltzmann transport (44 atoms, 6 bands, 597 irreducible k-points): 10 s on 4 vCPUs (AMD EPYC).", "Together these used 31 vCPU-minutes."]}}